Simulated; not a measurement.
{"formula": "Sr5VN5", "space_group": "Pbcm", "property": "relaxed structure and formation energy", "method": {"name": "r²SCAN", "program": "dft", "known_error": "On compounds other than oxides and halides in our tests, it missed measured formation enthalpies by 0.06 eV per atom and volumes by 1.6% on average. Its competing phases and elements may have used any of our builds. Put on one zero, their energies agreed within 0.13 meV per atom in nine of ten, but about one magnetic run in fifty ended in another state."}, "notes": ["A learned potential took the relaxation's first steps, and DFT finished it. No distortion of lower symmetry was looked for, except any that an order of spins or orbitals brings, so the crystal may be unstable against one.", "The hull is built from a list of measured and predicted phases of these elements, in the same method. Most of those were relaxed by a learned potential and then loosely by DFT, which in a few left the potential's cell as it was.", "In our tests the cohesive energies of 22 transition metals missed by 0.4 eV per atom on average, and a compound carries its elements' errors in proportion.", "A label such as Sr1 counts that element's sites, in the structure's order.", "The formation energy is relative to fcc Sr (ferromagnetic in r²SCAN, unlike the real metal; the moments lower that metal by about 8 meV per Sr atom), bcc V and N₂ molecules.", "Our list of phases has no other structure of this formula, so none was compared.", "The gap in r²SCAN is typically 20 to 30% too narrow, by our tests."], "structure": {"cell": {"a": 6.363, "b": 17.513, "c": 7.157}, "sites": [["Sr", "4c", 0.0497, 0.25, 0], ["Sr", "4d", 0.1906, 0.0805, 0.25], ["Sr", "4d", 0.4897, 0.7365, 0.25], ["Sr", "8e", 0.2812, 0.5716, 0.009], ["V", "4d", 0.2965, 0.4076, 0.25], ["N", "4d", 0.0342, 0.451, 0.25], ["N", "4d", 0.1362, 0.6759, 0.25], ["N", "4d", 0.4841, 0.4852, 0.25], ["N", "8e", 0.3598, 0.1511, 0.5408]], "relaxed_in": "r²SCAN", "before_relaxation": {"source": "a guess, made by putting other elements into another crystal's structure, and relaxing or resizing it with learned potentials", "space_group": "Pbcm", "cell": {"a": 6.396, "b": 17.596, "c": 7.186}, "sites": [["Sr", "4c", 0.0449, 0.25, 0], ["Sr", "4d", 0.1841, 0.0799, 0.25], ["Sr", "4d", 0.4938, 0.7359, 0.25], ["Sr", "8e", 0.2873, 0.5726, 0.0076], ["V", "4d", 0.2937, 0.4076, 0.25], ["N", "4d", 0.0288, 0.4488, 0.25], ["N", "4d", 0.14, 0.6758, 0.25], ["N", "4d", 0.4808, 0.486, 0.25], ["N", "8e", 0.357, 0.1508, 0.5408]]}}, "values": {"formation_energy_eV_per_atom": -1.081, "energy_above_hull_meV_per_atom": 0, "cohesive_energy_eV_per_atom": 4.5, "band_gap_eV": 1.78, "gap_is_direct": false, "least_direct_gap_eV": 1.81, "density_g_per_cm3": 4.66, "volume_Å3_per_atom": 18.13, "magnetic_order": "none", "dimensions_of_bonding": 3, "is_polar": false, "nearest_neighbours_Å": {"V–N": 1.81, "Sr–N": 2.49}, "neighbours": {"Sr1": "4 N (2 at 2.51 and 2 at 2.64 Å) [SrN₄, with angles of 83, 95, 124 and 128°]", "Sr2 and Sr3": "5 N at 2.49 to 2.74 Å", "Sr4": "6 N (5 at 2.58 to 2.76 and 1 at 3.15 Å)", "V": "4 N (1 at 1.81, 1 at 1.83 and 2 at 1.86 Å) [VN₄ tetrahedron, angles 106 to 115°]", "N1": "1 V at 1.83 Å and 5 Sr (1 at 2.68, 2 at 2.76 and 2 at 3.15 Å)", "N2": "6 Sr at 2.49 to 2.68 Å", "N3 and N4": "1 V at 1.81 to 1.86 Å and 5 Sr at 2.58 to 2.74 Å"}, "shortest_distances_of_other_pairs_Å": {"Sr–V": 3.28, "Sr–Sr": 3.3}, "lowest_mixture_of_other_formulas": [{"formula": "Sr2VN3", "space_group": "C2/c", "share_of_atoms": 0.545, "formation_energy_eV_per_atom": -1.355, "structure_is_from": "the Materials Project"}, {"formula": "Sr2N", "space_group": "R-3m", "share_of_atoms": 0.273, "formation_energy_eV_per_atom": -0.683, "structure_is_from": "the Materials Project"}, {"formula": "SrN", "space_group": "C2/m", "share_of_atoms": 0.182, "formation_energy_eV_per_atom": -0.679, "structure_is_from": "the Materials Project"}], "energy_above_that_mixture_meV_per_atom": -32}, "notes_on_the_results": {"notes": ["Through its 4 to 6 N, each Sr shares a face with 0 to 1 Sr, edges with 4 to 9 Sr and 0 to 2 V, and corners with 3 to 10 Sr (Sr–N–Sr 91 to 167°) and 1 to 4 V. Through its 4 N, V shares edges with 5 Sr, and corners with 10 Sr.", "The relaxed crystal is itself among the listed phases, one built by analogy with a form of Ca₅VN₅.", "No moments survive from a start with parallel spins.", "The band gap is indirect, from the zone-boundary point k = (0.5, 0, 0) to Γ. The least direct gap lies at Γ. Here k is in the reciprocal axes of the conventional cell."]}, "run_times": {"relaxation_and_ground_state": ["The learned potential PET-OMat, first guess at the structure, which DFT may not use (44 atoms): 15 s on 4 vCPUs (AMD EPYC).", "r²SCAN single point, 2 runs (44 atoms): 17 s (12 k-points, spin-polarised) and 30 s (60 k-points) on 16 vCPUs (AMD EPYC).", "r²SCAN relaxation (44 atoms, 12 k-points, 6 steps): 13 s on 16 vCPUs (AMD EPYC).", "r²SCAN single point with band energies, 2 runs (44 atoms, 12 k-points): 14 s (bands at 8 k-points) and 28 s (bands at 33 k-points) on 16 vCPUs (AMD EPYC).", "Together these used 28 vCPU-minutes."]}}